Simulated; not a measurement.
{"formula": "Cs3Pm3NpS8", "space_group": "R-3m", "property": "Bader charges", "method": {"name": "r²SCAN+rVV10, with Bader's analysis of the density", "program": "our DFT code", "known_error": "In our tests on ten compounds of lanthanides with 4f in the core, our DFT code's charge on the lanthanide was 0.03 to 0.08 e higher than VASP's, and no other element's differed by more."}, "notes": ["Sites are numbered by element in the order of the structure's list, and are given only where an element's atoms differ by 0.05 e or more.", "A Bader charge is not an oxidation state: in a salt it's usually smaller, and in an alloy it also counts how the atoms share the space.", "Our own script averages the atoms' charges, and gives any maximum of the density on a bond between two like atoms of a non-metal or metalloid to those atoms.", "The values leave out spin–orbit coupling.", "The remaining notes are on the crystal's structure and ground state.", "Pm is calculated as trivalent, with its 4f electrons held in the core, so their moment and levels are left out. Its PAW file is pslibrary's, regenerated with an added f projector that was set by agreement with VASP.", "A partly filled 5f shell has several states in r²SCAN, and a calculation can end in one that is up to 0.1 eV per atom above the lowest, with another gap and another ranking of the magnetic orders.", "The ground state's moments on neptunium are the spins alone, without the orbital moments that spin–orbit coupling brings. The real moments on neptunium, and their order, may be quite different, or they may vanish.", "r²SCAN puts the filled 5f levels of neptunium too high and the empty ones too low, so the real gap may be much wider than r²SCAN's.", "The ground state's values with spin–orbit coupling are our DFT code's without it, plus the changes that VASP finds in r²SCAN, since our DFT code can't add it with our PAW files that hold 4f electrons in the core.", "r²SCAN+rVV10 can choose the wrong magnetic order, or give one to a crystal that really has none."], "caution": "The crystal's structure or ground state is in some doubt; see the notes after the results.", "values": {"mean_charges_e": {"Cs": 0.81, "Pm": 1.96, "Np": 2.06, "S": -1.29}, "charges_of_unlike_sites_e": {"S1": -1.36, "S2": -1.27}, "mean_basin_volumes_Å3": {"Cs": 37.1, "Pm": 18.7, "Np": 19.3, "S": 33.9}}, "structure": {"cell": {"a": 8.23, "c": 24.507}, "sites": [["Cs", "9d", 0.5, 0, 0.5], ["Pm", "9e", 0.5, 0, 0], ["Np", "3a", 0, 0, 0], ["S", "6c", 0, 0, 0.2714], ["S", "18h", 0.1603, 0.8397, 0.0604]], "relaxed_in": "r²SCAN+rVV10", "starting_structure": "a calculated one from the Alexandria database"}, "ground_state": {"method": "r²SCAN+rVV10", "program": "our DFT code", "energy_above_hull_meV_per_atom": 17, "magnetic_order_without_4f_moments": "antiferromagnetic"}, "notes_on_the_results": {"notes": ["The basins leave out 5% of the cell, where the density is under 0.001 electrons per bohr³.", "The remaining notes are on the crystal's structure and ground state.", "The spins lie 8.2 Å or more apart and hardly couple, so they would be paramagnetic at all but the lowest temperatures.", "The ground state's band edges weren't searched for again with spin–orbit coupling, so its gap with that may be too wide."]}, "run_times": {"this_property": ["Our DFT code, r²SCAN+rVV10 single point with Bader charges (30 atoms, 54 k-points, spin-polarised): 3.2 min on 16 vCPUs (Intel Xeon)."]}}